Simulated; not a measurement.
{"formula": "ZnGa2VO6", "space_group": "C2/c", "property": "surface energy and band edges", "of": {"face": "(1 1 -1)", "termination": "ZnO, with Ga at 0.36 Å beneath it as cut"}, "method": {"name": "r²SCAN+U (U = 1 eV on V) on a slab, with HSE06 for the band edges that are marked so", "program": "dft", "known_error": "Magnets with a gap are untested, and on ten faces of other crystals ionisation energies were on average 0.8 eV too low in r²SCAN and 0.4 eV off in HSE06, and up to 1.7 and 1.1 too low. No slab in those tests had a U."}, "notes": ["The cut parts groups that share a corner in the crystal, and leaves the bridging O on only one of them. Such a face may bond again in a way that wasn't found, and lie much lower.", "The slab was started in the crystal's magnetic order, and no other was tried at the face.", "The moments are sizes, for each element's outermost atoms, however deep those lie. Each is within a sphere whose radius is about 0.4 of its atom's shortest bond, so a change in that bond at the face changes the value by that alone.", "The cut breaks 4.1 Ga–O (1.84 Å), 4.1 V–O (2.12 Å) and 4.1 Zn–O (2.02 Å) bonds per nm², for the two new faces together.", "The slab is bare and stoichiometric. A learned potential (PET-OMat) chose its cut and starting positions, from which r²SCAN+U relaxed it, with its middle held. A reconstruction may have been missed.", "The remaining notes are on the crystal's structure and ground state.", "r²SCAN+U can choose the wrong magnetic order, or give one to a crystal that really has none.", "A U can give moments to a compound with one d electron that really has none, as it does the metal SrVO₃, and VO₂, whose ions really pair."], "caution": "Some of these results are doubtful; see the notes after them.", "structure": {"cell": {"a": 10.35, "b": 8.147, "c": 5.802, "beta": 111.09}, "sites": [["Zn", "4e", 0, 0.2039, 0.25], ["Ga", "8f", 0.2201, 0.089, 0.7616], ["V", "4e", 0, 0.5957, 0.25], ["O", "8f", 0.0889, 0.3925, 0.1352], ["O", "8f", 0.1434, 0.0452, 0.4294], ["O", "8f", 0.1455, 0.2975, 0.7471]], "relaxed_in": "r²SCAN+U (U = 1 eV on V)", "starting_structure": "a calculated one from the Alexandria database", "slab": {"atoms": 100, "thickness_A": 23.3, "surface_cell": {"a": 6.59, "b": 7.45, "gamma": 90.7}}}, "values": {"surface_energy_J_per_m2": 0.98, "ionisation_energy_eV": 6.35, "electron_affinity_eV": 4.97, "ionisation_energy_hse06_eV": 7.37, "electron_affinity_hse06_eV": 4.43, "gap_at_face_eV": 1.38, "tensile_surface_stress_averaged_over_directions_N_per_m": -0.1, "outer_atoms_move_out_from_slab_middle_A": {"O": -0.06, "Zn": -0.43}, "moment_within_spheres_of_topmost_atoms_μB": {"V": 0.73}, "their_moment_within_spheres_in_the_crystal_μB": {"V": 0.75}}, "ground_state": {"method": "r²SCAN+U", "program": "dft", "energy_above_hull_meV_per_atom": 88, "magnetic_order": "ferromagnetic"}, "notes_on_the_results": {"notes": ["In HSE06 the crystal and the slab may have their open shells in different states, so its band edges are less sure.", "In the slab's middle, the orbitals that have a U started from the crystal's own filling. Near its faces they went on from a thinner slab's, which had started from that too. The free atoms were slightly shaken. Some or all of the outer V ions ended in another filling than the crystal's. The outer ions' other fillings weren't searched, and one may lie lower."]}, "run_times": {"this_property": ["The learned potential PET-OMat, first guess at the structure, which DFT may not use (20 atoms): 12 s on 4 vCPUs (AMD EPYC).", "The learned potential PET-OMat, screening and relaxations of candidate slabs, 4 runs: from 80 s (at most 96 atoms, 1 face) to 5.1 min (at most 200 atoms, 2 faces) on 16 vCPUs, summing to 13 min.", "r²SCAN+U relaxation in a fixed cell, 9 runs (spin-polarised): from 39 s (20 atoms, 72 k-points, 11 steps) to 3.8 min (60 atoms, 9 k-points, cell with vacuum, 7 steps) on 16 vCPUs, summing to 17 min.", "r²SCAN+U single point, 12 runs (spin-polarised): from 10 s (20 atoms, 80 k-points) to 6.8 min (100 atoms, 12 k-points, cell with vacuum) on 16 vCPUs, summing to 15 min.", "r²SCAN+U single point with band energies, 3 runs (spin-polarised, cell with vacuum): from 2.9 min (60 atoms, 25 k-points, bands at 29 k-points) to 4.8 min (60 atoms, 16 k-points, bands at 20 k-points) on 16 vCPUs, summing to 11 min.", "r²SCAN+U single point with band energies (20 atoms, 36 k-points, bands at 1 k-point, spin-polarised): 22 s on 4 vCPUs (Intel Xeon).", "HSE06 single point with band energies (20 atoms, 36 k-points, bands at 4 k-points, spin-polarised): 66 s on 16 vCPUs (Intel Xeon).", "HSE06 single point, 2 runs (spin-polarised, cell with vacuum): 25 min (40 atoms, 9 k-points) and 29 min (60 atoms, 4 k-points) on 16 vCPUs (AMD EPYC).", "Together these used 30 vCPU-hours.", "These runs were for 3 cuts of its faces together."]}}